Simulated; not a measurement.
{"property": "capture of carriers at a defect's level", "host": "wurtzite AlN", "formula": "AlN", "space_group": "P6_3mc", "defect": "Ge on a site of Al next to S on a site of N", "symbol": "Ge_Al–S_N", "level": "(-1/-2)", "series": ["Capture at the levels of Ge_Al–S_N in wurtzite AlN", "Capture at the (-1/-2) level of Ge_Al in wurtzite AlN, alone and with a neighbouring defect", "Capture at the (-1/-2) level of S_N in wurtzite AlN, alone and with a neighbouring defect"], "method": "Every value is calculated by DFT, and not measured, in our plane-wave PAW DFT code. Each is under its method's name: the screened hybrid HSE06; DD-r²SCAN, which is r²SCAN with a share of 1/ε∞ = 0.236 of unscreened exact exchange; the middle-range hybrid HISS; or plain r²SCAN, whose gap is too narrow. The cell has 160 sites, on r²SCAN's lattice, with one mean-value k-point and smooth cutoffs centred on 480 eV (HSE06 and HISS) and 510 eV (DD-r²SCAN and r²SCAN). Each charge's start came from a search of many sites, shapes and spins in r²SCAN and HSE06, on an earlier build. HSE06 relaxed those starts. To find two states that a downhill path joins, one charge's structure is then given the other charge and relaxed. Each method relaxed both states at those spins, and followed each along the line through the minima, with closed shells kept unpolarised. Lower electronic states were searched for at both minima's structures, and not at the other points. The points take a looser SCF tolerance than the default, which moved a test's energy by under 0.2 meV. Where the carrier leaves its orbital on the defect, the difference of the two curves is extended as a straight line. Levels have Kumagai and Oba's correction (Phys. Rev. B 89, 195205), and count from that method's own band edges. The ions beyond the cell are added, as a second vibration that a point charge displaces, to the relaxation energies, Huang–Rhys factors, light, barriers and cross-sections. Cross-sections follow Alkauskas, Yan and Van de Walle (Phys. Rev. B 90, 075202), on each method's anharmonic curves. All take HSE06's electron–phonon coupling with the bands within 26 meV of the edge, uncorrected for the cell's charge, and a point charge's Sommerfeld factor at HSE06's harmonic mean mass. That analysis is by our own code. There is no spin–orbit coupling, dispersion term, vibrational entropy or narrowing of the gap by vibrations.", "lab_check": {"result": "This kind missed most of the marks that were set before it was compared with measurements. Only its levels passed. The figures are HSE06's, mostly for Si, Ge and GaN, and no gate oxide or silicon nitride was checked.", "levels": "Passed in HSE06 and DD-r²SCAN, and missed in the other two. 55 of 57 were found, and missed by 0.13 eV on average (10% of the gap), and by up to 0.67. DD-r²SCAN's missed by 0.13, HISS's by 0.18 and r²SCAN's by 0.28. Differences within a host missed by 0.14 eV, which is 90% of their mean size, though those over 0.2 eV had the right sign in 93% of pairs. The only three in oxides (Ga₂O₃ and ZnO) were all about 0.4 eV too shallow (34 to 71% of their depth). HSE06's gaps of GaN and AlN are 8% too narrow, and the other hybrids' 5 to 16% too wide. Oxides' gaps may be further off.", "relaxation_energies": "Missed. 20 were too large by 0.17 eV on average (53% of the measured mean), as an offset and not a factor, and the other hybrids' were larger still. In GaN about 0.07 eV of that comes from how the measured ones are defined. Changes within a host were good to 28%, and those over 0.1 eV had the right sign in 96% of pairs. Ten phonon energies were 37% too low, largely as they leave out the ions beyond the cell.", "light": "Missed. All 16 energies were too low, by 0.45 eV on average (17%; DD-r²SCAN's missed by 12% and HISS's by 11%) and by up to 1.3 in ZnO, though changes over 0.2 eV within a host all had the right sign. Ten widths in GaN were within 11% on average, but their order was unreliable.", "cross_sections": "Missed badly. 30 of 44 got a value. The 16 that release under three times their relaxation energy were off by a median factor of 10, and by up to 10⁵. The other 14 were off by a median factor of about 6,000, and by up to 10¹⁰ or more, nearly all too low, as were all 7 at attractive centres.", "barriers": "Missed. The cross-sections' own had a value for only 11, which missed by 0.02 eV on average, or as much as their size. Of the 16 classical barriers on the curves, 8 were under 0.1 eV, and the rest were 0.12 to 2.3 eV. So a high barrier or a small cross-section here doesn't show that the real capture is slow."}, "known_error": "A random sample, of 69 levels of 25 defects, was repeated in HSE06 in a cell about twice as large, at one k-point. In gaps over 2 eV the levels moved by 0.3% of the gap on average, the relaxation energies by 1.5% of their mean and the barriers by 5% of theirs. In narrower gaps those were 1.3%, 7% and 27%, the last mostly in a few cases. Cross-sections typically moved under twofold, but at worst by over 10⁵ (in Ge). By the later, fuller set of those repeats, about one in nine distances between the minima, and one in seven Huang–Rhys factors, moved by 10% or more. Searching 26 crossings in all coordinates changed their barriers by about 20% of their mean, and lowered 5 by over 0.1 eV. In a small cell, VASP's HSE06 repeated 172 sums of the two relaxation energies to 0.3% of their mean in the wider gaps, and to 0.5% in the narrower. In one more it ended in another electronic state, and was 55% higher. A barrier that rests on an extended curve is rough. Searching 61 defects again, with three times the random moves, found a lower state at 7 of their 183 stable charges (4%).", "definitions": "Q is the mass-weighted distance along the straight line from the higher charge's minimum (x = 0) to the lower's (x = 1). A charge's relaxation energy is its energy at the other's structure above its own minimum. Its phonon energy is from the cell's curvature along Q about that minimum, and its Huang–Rhys factor counts the phonons in its relaxation. A barrier on the curves is the least classical energy at which the two states meet, with the carrier at its band's edge. Tunnelling or a crossing off the line can make a real activation energy far lower, and a repulsive centre's field adds to it. Marcus's is (released − λ)²/4λ, for the mean relaxation energy λ, where the two are within twofold. A capture is inverted if it releases more than the final charge's relaxation energy. Light's energies are vertical ones, between the level and that band's edge. They're given where they lie in the gap and both charges keep the carrier on the defect, and don't show that it glows. A width is at half height, for a Gaussian. It takes one vibration along the line for all those in the cell, and so is narrower than they would give wherever soft and stiff ones both take part. A cross-section is for direct capture by many phonons alone, into one final structure, and is the coefficient over √(3kT/m), with the density-of-states mass. It leaves out capture through excited or hydrogen-like states, other vibrations, Auger capture and light, so a real one can be far larger. The carrier is taken to be in its band, though many oxides trap holes by themselves. A host's atom between the sites, with an empty site beside it, has sometimes just swung aside by about 1 Å, with its bonds whole. A small v is a vacancy.", "notes_with_values_in_HSE06_unless_they_name_another_method": ["Some of these results are doubtful; see the notes after them."], "band_gap_eV": {"HSE06": 5.59, "DD-r²SCAN": 6.65, "HISS": 6.62, "r²SCAN": 4.91}, "level_above_valence_band_eV": {"HSE06": 5.51, "DD-r²SCAN": 6.09, "HISS": 6.04, "r²SCAN": 5.01}, "distance_between_the_minima_u½Å": {"HSE06": 5.3, "DD-r²SCAN": 5.48, "HISS": 5.48, "r²SCAN": 5.33}, "longest_move_of_an_atom_Å": {"HSE06": 0.51, "DD-r²SCAN": 0.53, "HISS": 0.53, "r²SCAN": 0.52}, "part_of_each_relaxation_energy_from_ions_beyond_the_cell_eV": 0.2, "states": [{"charge": -1, "net_spin_μB": 1, "structure_in_HSE06": "One Ge lies 0.66 Å from a 4-fold site of Al, with 3 N at 2.00 to 2.58 Å, 1 S at 2.52 Å and 2 Al at 2.58 Å. One S lies on a 4-fold site of N, with 3 Al at 2.18 to 2.20 Å and 1 Ge at 2.52 Å. Those two atoms are 2.52 Å apart. Of the host's other atoms, these have drawn together: N–Al from 3.08 to 2.03 Å.", "relaxation_energy_eV": {"HSE06": 1.26, "DD-r²SCAN": 1.33, "HISS": 1.35, "r²SCAN": 1.24}, "phonon_energy_meV": {"HSE06": 34, "DD-r²SCAN": 35, "HISS": 36, "r²SCAN": 33}, "Huang_Rhys_factor": {"HSE06": 33.0, "DD-r²SCAN": 34.0, "HISS": 34.0, "r²SCAN": 33.0}}, {"charge": -2, "net_spin_μB": 0, "structure_in_HSE06": "One Ge lies 0.77 Å from a 4-fold site of Al, with 2 N at 2.00 to 2.47 Å, 1 S at 2.32 Å and 3 Al at 2.44 to 2.62 Å. One S lies on a 4-fold site of N, with 3 Al at 2.21 to 2.25 Å and 1 Ge at 2.32 Å. Those two atoms are 2.32 Å apart. Of the host's other atoms, these have drawn together: N–Al from 3.08 to 2.02 Å.", "relaxation_energy_eV": {"HSE06": 0.82, "DD-r²SCAN": 0.9, "HISS": 0.92, "r²SCAN": 0.78}, "phonon_energy_meV": {"HSE06": 32, "DD-r²SCAN": 32, "HISS": 33, "r²SCAN": 31}, "Huang_Rhys_factor": {"HSE06": 21.0, "DD-r²SCAN": 23.0, "HISS": 24.0, "r²SCAN": 20.0}}], "electron_capture": {"reaction": "Ge_Al–S_N(-1) + e⁻ → Ge_Al–S_N(-2)", "centre": "repulsive", "energy_released_eV": {"HSE06": 0.08, "DD-r²SCAN": 0.56, "HISS": 0.58, "r²SCAN": -0.1}, "barrier_rests_on_an_extended_curve_in": "HISS", "Marcus's_barrier_eV": {"HSE06": 0.22, "DD-r²SCAN": 0.07, "HISS": 0.07, "r²SCAN": 0.3}, "absorbed_light_that_frees_the_carrier_eV": {"HSE06": 1.34, "DD-r²SCAN": 1.89, "HISS": 1.93, "r²SCAN": 1.14}, "direct_multiphonon_cross_section_at_300_K_cm²": {"HSE06": 1e-24, "DD-r²SCAN": 1.8e-18, "HISS": 1.7e-23, "r²SCAN": "under 1e-24"}, "its_range_among_the_hybrids_in_decades": 6.3, "in_HSE06": {"coupling_eV_per_u½Å": 0.02, "coupling_taken_at": "Ge_Al–S_N(-2)", "Sommerfeld_factor_at_300_K": 0.0077, "coefficient_at_300_K_cm³_per_s": 2.2e-17, "cross_section_cm²": {"150 K": "under 1e-24", "450 K": 4.6e-22}}}, "hole_capture": {"reaction": "Ge_Al–S_N(-2) + h⁺ → Ge_Al–S_N(-1)", "centre": "attractive", "energy_released_eV": {"HSE06": 5.51, "DD-r²SCAN": 6.09, "HISS": 6.04, "r²SCAN": 5.01}, "barrier_rests_on_an_extended_curve_in": "HSE06, DD-r²SCAN, HISS and r²SCAN", "barrier_on_the_curves_eV": {"HSE06": "over 2.5", "DD-r²SCAN": "over 2.5", "HISS": "over 2.5", "r²SCAN": "over 2.5"}, "Marcus's_barrier_eV": {"HSE06": "over 2.5", "DD-r²SCAN": "over 2.5", "HISS": "over 2.5", "r²SCAN": "over 2.5"}, "emitted_light_eV": {"HSE06": 4.25, "DD-r²SCAN": 4.76, "HISS": 4.68, "r²SCAN": 3.77}, "its_width_at_0_K_eV": {"HSE06": 0.46, "DD-r²SCAN": 0.46, "HISS": 0.46, "r²SCAN": 0.45}, "doubts_on_the_cross_section": "In HSE06 the capture releases over three times its relaxation energy, where one vibration gives far too little, and other routes usually take over. An attractive centre often captures much faster through its hydrogen-like states.", "direct_multiphonon_cross_section_at_300_K_cm²": {"HSE06": "under 1e-24", "DD-r²SCAN": "under 1e-24", "HISS": "under 1e-24", "r²SCAN": "under 1e-24"}, "in_HSE06": {"coupling_eV_per_u½Å": 0.017, "coupling_taken_at": "Ge_Al–S_N(-1)", "Sommerfeld_factor_at_300_K": 32.0}}, "agreement_between_methods": {"the_level_lies": {"in the gap's upper half": "HSE06, DD-r²SCAN and HISS", "outside the gap": "r²SCAN"}, "the_lower_barrier_on_the_curves_is": {"the electron's": "HSE06, DD-r²SCAN, HISS and r²SCAN"}, "the_electron's_capture_is": {"not inverted": "HSE06, DD-r²SCAN, HISS and r²SCAN"}, "the_hole's_capture_is": {"inverted": "HSE06, DD-r²SCAN, HISS and r²SCAN"}, "range_of_λ_among_the_hybrids_as_percent_of_its_mean": 9}, "atoms_in_HSE06": {"orbital_that_takes_the_carrier": "By Löwdin's projections at x = 0.4 and one k-point, which can make like atoms differ, it has 42% on Ge1 (mostly p) and 6% on S1 (mostly p), and 4% on the half of the atoms that is furthest from the defect.", "bonds_and_near_distances_that_change_most_Å_from_-1_to_-2": ["N2–Ge1 1.998 → 2.789", "Al6–Ge1 3.176 → 2.625", "Al5–Ge1 2.859 → 2.442", "Al4–Ge1 2.583 → 2.884", "Ge1–S1 2.517 → 2.316", "N2–Al4 1.895 → 1.803"], "columns": "atom | place at x = 0, in Å from the defect's middle | move to x = 1, in Å | moments at x = 0 and 1, in μB | Bader charges likewise", "nearest_atoms": ["Ge1 | -1.02 -0.59 0.45 | -0.12 0.48 0.13 | 0.36 0.00 | 0.49 -0.12", "S1 | 1.02 0.59 -0.45 | -0.12 -0.13 0.06 | 0.13 0.00 | -1.64 -1.61", "N1 | -2.17 0.70 -0.54 | -0.24 0.08 -0.13 | 0.02 0.00 | -2.28 -2.30", "N2 | -0.49 -2.24 -0.55 | 0.08 -0.28 -0.09 | 0.02 0.00 | -2.28 -2.41", "Al1 | 2.81 -0.39 0.30 | -0.03 -0.05 0.01 | 0.01 0.00 | 2.46 2.46", "Al2 | 1.06 2.64 0.30 | -0.05 -0.07 0.01 | 0.01 0.00 | 2.46 2.46", "Al3 | 1.06 0.62 -2.64 | -0.04 -0.04 0.01 | 0.03 0.00 | 2.47 2.46", "Al4 | -2.07 -2.94 0.22 | 0.11 0.09 -0.02 | 0.06 0.00 | 2.47 2.48", "Al5 | -2.06 0.62 2.82 | 0.09 0.07 -0.09 | 0.01 0.00 | 2.48 2.46", "Al6 | -2.04 2.40 0.19 | 0.01 -0.07 0.10 | 0.01 0.00 | 2.48 2.47"]}, "curves_in_HSE06": {"columns": "x | Q in u½Å | the cell's energy in eV above its own minimum, of Ge_Al–S_N(-1) | of Ge_Al–S_N(-2). Brackets mark a point that the curve leaves out, as one charge's electrons are changing their state there or before it, and a dash one that wasn't obtained.", "points": ["-0.58 | -3.10 | 2.675 | 3.462", "-0.47 | -2.48 | 1.459 | 2.201", "-0.34 | -1.78 | 0.634 | 1.333", "-0.23 | -1.24 | 0.271 | 0.943", "0.00 | 0.00 | 0.000 | 0.622", "0.20 | 1.06 | 0.121 | 0.673", "0.40 | 2.12 | 0.325 | 0.679", "0.60 | 3.18 | 0.453 | 0.426", "0.80 | 4.24 | 0.662 | 0.125", "1.00 | 5.30 | 1.062 | 0.000", "1.22 | 6.46 | 1.747 | 0.173", "1.40 | 7.43 | 2.525 | 0.616", "1.60 | 8.46 | (3.563) | 1.416", "1.79 | 9.50 | (4.912) | 2.620"]}, "host_crystal": {"primitive_cell_Å": ["3.1071 0.0000 0.0000", "-1.5536 2.6908 0.0000", "0.0000 0.0000 4.9789"], "supercell_matrix": [[-4, 0, 0], [1, -2, 2], [2, 5, 0]], "nearest_image_Å": 12.4, "means_over_directions_in_r²SCAN": {"optical_permittivity": 4.24, "static_permittivity": 8.23, "mean_longitudinal_optical_phonon_meV": 113}, "masses_of_one_band_and_valley_in_HSE06": {"electron": {"density_of_states": 0.3, "harmonic_mean": 0.3}, "hole": {"density_of_states": 1.6, "harmonic_mean": 0.64}}}, "notes_on_the_results": {"notes_with_values_in_HSE06_unless_they_name_another_method": ["In DD-r²SCAN a curve has a hump between the minima, so the straight line is a poor path, and its barriers, phonon energies and cross-sections may be far off.", "In HISS the carrier changes its orbital on the defect between the minima. The curves keep to one orbital, so barriers beyond that change are less sure.", "In r²SCAN the level lies outside the gap, so one of the two charges would give up its carrier to a band."]}, "run_times": ["HSE06 relaxation and search for lower electronic states in our DFT code, 3 runs (160 atoms): 18 to 29 s each on one H100.", "HSE06 in our DFT code: both charges' relaxations, the points of both curves, and the searches for lower electronic states (160 atoms): 142 s on one H100.", "HSE06 relaxation of the perfect supercell, and band edges in the primitive cell, in our DFT code (160 atoms): 16 s on one H200.", "HSE06 electron–phonon couplings with the band edges in our DFT code (160 atoms): 97 s on one H100.", "DD-r²SCAN in our DFT code: both charges' relaxations, the points of both curves, and the searches for lower electronic states (160 atoms): 190 s on one H100.", "DD-r²SCAN relaxation of the perfect supercell, and band edges in the primitive cell, in our DFT code (160 atoms): 17 s on one H200.", "HISS in our DFT code: both charges' relaxations, the points of both curves, and the searches for lower electronic states (160 atoms): 193 s on one H100.", "HISS relaxation of the perfect supercell, and band edges in the primitive cell, in our DFT code (160 atoms): 34 s on one H200.", "r²SCAN in our DFT code: both charges' relaxations, the points of both curves, and the searches for lower electronic states (160 atoms): 673 s on 32 vCPUs (AMD EPYC 9755).", "r²SCAN relaxation of the perfect supercell, and band edges in the primitive cell, in our DFT code (160 atoms): 12 s on one H200."]}